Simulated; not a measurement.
{"formula": "ErO(OH)", "space_group": "P2_1/m", "property": "effective masses", "method": {"name": "r²SCAN without spin–orbit coupling or phonons, as the bare bands' conductivity masses, averaged over each edge's carriers at 300 K", "program": "Our DFT code and BoltzTraP2 26.3.1", "known_error": "We have no test with 4f electrons in the core, and in our tests against HSE06 with spin–orbit coupling, r²SCAN's mean masses were 8% off for the electrons of 12 semiconductors and 13% off for the holes of nine, which were mostly too light."}, "notes": ["A carrier's mass is the harmonic mean over directions.", "The distance to the next band is the least at one k-point, among the states within 0.1 eV of the edge.", "Real 4f levels, which are left out, can lie within the gap, and then take the place of a band edge.", "Coordinates of k are in the reciprocal axes of the conventional cell.", "The remaining notes are on the crystal's structure and ground state.", "Er is calculated as trivalent, with its 4f electrons held in the core, so their moment and levels are left out. Its PAW file is pslibrary's, regenerated with an added f projector that was set by agreement with VASP.", "The gap in r²SCAN is usually too narrow, but the 4f levels that are left out, above all Pr's and Tb's, can really lie inside a wide gap, and make the real one narrower still."], "values": {"electron_mass_mₑ": 0.46, "electron_masses_by_direction_mₑ": {"along b": 0.39, "at 2° from the normal to the bc plane": 0.48, "at 2° from c": 0.53}, "electron_density_of_states_mass_mₑ": 0.45, "effective_density_of_conduction_states_at_300_K_per_cm3": 7.7e+18, "conduction_bottom_at": "Γ", "distance_to_the_next_conduction_band_eV": 0.56, "hole_mass_mₑ": 1.5, "hole_masses_by_direction_mₑ": {"along a": 0.84, "along b": 1.4, "normal to the ab plane": 19}, "hole_density_of_states_mass_mₑ": 2.4, "effective_density_of_valence_states_at_300_K_per_cm3": 9.4e+19, "valence_top_at": "zone-boundary point k = (0, 0, 0.5)", "distance_to_the_next_valence_band_eV": 0.38}, "structure": {"cell": {"a": 4.26, "b": 3.579, "c": 5.88, "beta": 109.17}, "sites": [["Er", "2e", 0.1671, 0.25, 0.3112], ["O", "2e", 0.7332, 0.25, 0.4478], ["O", "2e", 0.7504, 0.25, 0.9378], ["H", "2e", 0.5176, 0.25, 0.9195]], "relaxed_in": "r²SCAN", "starting_structure": "a calculated one from the Materials Project"}, "ground_state": {"method": "r²SCAN", "program": "our DFT code", "energy_above_hull_meV_per_atom": 0, "magnetic_order_without_4f_moments": "none"}, "run_times": {"this_property": ["Our DFT code, r²SCAN single point with band energies, 5 runs (8 atoms, 96 k-points): from 8 s (bands at 255 k-points) to 10 s (bands at 293 k-points) on 4 vCPUs (AMD EPYC), summing to 46 s.", "BoltzTraP2, band interpolation and Boltzmann transport (8 atoms, 3 bands, 692 irreducible k-points): 21 s on 4 vCPUs (Intel Xeon).", "Together these used 4.5 vCPU-minutes."]}}